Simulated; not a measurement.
{"step": "NiCp(NO)* → Ni(cyclo[CCHCHCHCH])(NO)* + H*", "covered_by": "Al*, 12 in the cell, or 12.8 a nm²", "abbreviations": {"Cp": "cyclopentadienyl, C5H5"}, "face": "NiAl(110)", "about": "Part of a network of reactions for the thermal atomic layer deposition of NiAl on itself. The slab was cut from the crystal at rev-vdW-DF2's lattice (a = 2.881 Å), and is 6.2 Å thick, with its lowest 50% of atoms held and Al and Ni outermost. In rev-vdW-DF2 it had the lowest surface energy of 8 endings of 5 low-index faces that aren't polar, each in its smallest cell, at chemical potentials midway between those of the film's equilibria with its two neighbouring solids. In rev-vdW-DF2's tests of this slab with Cl, CO and an adatom, a finer k-mesh than the energies' moved an energy of adsorption by up to 0.02 eV (1.2%), a wider cell (where the site was the same) by 0.01 eV (1.1%), and more held layers by 0.04 eV (2.9%), where the percentages are of those energies' mean size.", "method": "Plane-wave PAW DFT in our DFT code. rev-vdW-DF2 made the structures and vibrations, from starts that learned potentials proposed, and r²SCAN+rVV10, optB88-vdW and RPBE are single points on those structures. optB88-vdW is close kin to rev-vdW-DF2, so their agreement shows little. RPBE has no dispersion, so it binds large fragments too weakly, to the slab and to each other. A star marks what is adsorbed. Energies are electronic, with no zero-point energy unless they say so. PET-MAD ran with D3 dispersion. The slab is Al32Ni32, with its lowest 32 atoms held, in a cell of 0.94 nm² by 27.5 Å, with a dipole correction. Its k-mesh is 2×2 shifted for structures and 3×3 for energies, which are extrapolated from a Gaussian smearing of 0.2 eV. Each energy had a search for lower electronic states. rev-vdW-DF2's also tested for a magnet, and the other methods have spin only where it found one. In a bond or a structure the slab's atoms are marked (s) and the layer's (l), and z is from the slab's highest atom under the layer alone. Atoms count as bonded within 1.22 times the sum of their covalent radii plus 0.1 Å, and hollows of different stacking aren't told apart. Wavenumbers are with the slab held still, so by the reduced mass the stretch of a bond to one of its atoms is too low, by up to about half where that atom is much the lighter. The layer is held still too, so the stretch of a heavy atom's bond to one of its light atoms can be several times too low. The layer serves as the surface. Its atoms stay near their places in the lowest arrangement found in which all touch the slab, and none of the slab's moves by over about 1.8 Å. Each energy is taken against that layer alone. Whatever the equation names is added to the whole layer. Whether such a layer would form, or last at a process's temperature, isn't tested here. Each reactant and product is at its lowest found, in a cell of its own with the whole layer.", "the_layer_alone_in_rev-vdW-DF2": {"copies_by_their_bonds": {"Al to 2 Al and 2 Ni": 8, "Al to 2 Al": 4}, "contacts_of_bonding_length_between_copies": {"Al–Al": 24}}, "search": "The learned potential PET-MAD began 18 scans and 40 guesses with the bonds half made, and refined the lowest. DFT tried 3 of its lowest paths, and a lower one may exist. Moves between sites are taken to be faster than the step.", "known_errors": ["Against 15 barriers of small molecules on Ru, Rh, Ir and NiAl, derived from measurements (three are those of functionals that match molecular beams, one of them RPBE), the mean absolute error was 0.41 eV (46% of the mean size) in rev-vdW-DF2, 0.50 (55%) in r²SCAN+rVV10, 0.35 (39%) in optB88-vdW and 0.16 (18%) in RPBE. On average rev-vdW-DF2 put the 7 from the gas 0.56 eV (77%) too low, the 5 splittings on the surface 0.29 eV (31%) too low and the 3 recombinations 0.28 eV (22%) too high. In rev-vdW-DF2, 29 differences between them of over 0.2 eV (0.87 on average) were 58% off, and 86% had the right sign. So rev-vdW-DF2 missed our pass mark (0.2 eV and 25%, with differences under 50% off and 85% right in sign). RPBE met it. Trends between faces are barely tested. No measured case had a halogen, a precursor or a large ligand, or was on Mo or a silicide.", "In all 26 whole reactions that were checked against tabulated enthalpies (of metal halides, carbonyls and RuO₄), all four methods put the way from the gaseous precursor to the film too far uphill, by a mean 1.6 to 1.9 eV a molecule (47% to 57% of the mean size). Their spread doesn't show this error, and how it's shared among the steps is unknown.", "That check is of clean faces. Among spectators only two values were checked, water's binding among O on Ru and CO's barrier to burning among O on Rh (with 0.44 of a layer, against the measured 0.5), and the mean absolute error was 0.18 eV (20% of the mean size) in rev-vdW-DF2, 0.33 (37%) in r²SCAN+rVV10, 0.18 (21%) in optB88-vdW and 0.27 (30%) in RPBE. These are too few for a pass.", "A lower arrangement may exist. A fragment that is no step's reactant has seldom had such a start.", "Of 161 random states and tops on covered faces, a search twice as long from another seed found one lower by over 0.1 eV for 29 (18%), by 1.12 eV at most, and only a higher one for 25. It found one for 1 of the 2 that had none.", "In 14 random cases with no spin in the narrower cells, VASP's r²SCAN+rVV10 gave the saddles' heights over their two ends within 0.008 eV of this program's on average (1.0% of their mean size), and 0.04 eV at worst."], "outcome": "The top is a saddle that was converged on DFT's forces, with a negative curvature along its mode. DFT relaxations from its two sides gave the structures before and after it. Those could stop at 0.05 eV/Å, so either may be a shelf and no true minimum.", "top_above_the_reactants_eV": {"covered": {"rev-vdW-DF2": 1.63, "r²SCAN+rVV10": 1.61, "optB88-vdW": 1.74, "RPBE": 1.79, "range": "0.18 eV, 11% of their mean size (0.13 eV without RPBE)"}, "clean": {"rev-vdW-DF2": 1.54, "r²SCAN+rVV10": 1.52, "optB88-vdW": 1.66, "RPBE": 1.88}}, "top_above_the_free_molecule_eV": {"covered": {"rev-vdW-DF2": -1.67, "r²SCAN+rVV10": -1.83, "optB88-vdW": -1.84, "RPBE": 0.02, "range": "1.86 eV, 139% of their mean size (0.17 eV without RPBE)", "signs": "too near zero to tell"}, "clean": {"rev-vdW-DF2": -0.57, "r²SCAN+rVV10": -0.98, "optB88-vdW": -0.57, "RPBE": 1.3}}, "rise_of_the_top_from_the_clean_face_eV": {"rev-vdW-DF2": -1.11, "r²SCAN+rVV10": -0.85, "optB88-vdW": -1.27, "RPBE": -1.29, "range": "0.44 eV, 39% of their mean size (0.42 eV without RPBE)", "signs": "agree"}, "rates": {"about": "By transition-state theory, at kT/h over the highest in free energy of the top and the two sides, with no tunnelling, diffusion or count of equivalent paths. Where two fragments meet, a constant is per site, and is to be multiplied by both coverages. The adsorbate's atoms vibrate harmonically on a rigid slab, with imaginary modes and those under 50 cm⁻¹ raised to that, which understates the entropy of what is loosely bound. They leave out the layer's own vibrations and the entropy of its arrangements. The products apart have no energy here, so no rise to them is counted.", "°C": [200, 300, 400], "forward": {"rev-vdW-DF2_zero_point_change_to_the_top_eV": -0.15, "rev-vdW-DF2_prefactor_over_the_top_at_300_°C_per_s": "2.2e+12", "log10_rate_constant_per_s": {"rev-vdW-DF2": [-3.4, -0.6, 1.4], "r²SCAN+rVV10": [-3.3, -0.5, 1.4], "optB88-vdW": [-4.6, -1.6, 0.5], "RPBE": [-5.2, -2.1, 0.1], "range": [1.9, 1.6, 1.3], "range_without_RPBE": [1.3, 1.1, 0.9]}}, "from_the_gas": {"about": "Of an ideal gas that is trapped at every collision, and then either leaves or takes this step, on 15 sites a nm².", "collisions_per_site_and_s_at_10_Pa": [6500.0, 5900.0, 5500.0], "log10_chance_per_collision": {"rev-vdW-DF2": [0.0, 0.0, 0.0], "r²SCAN+rVV10": [0.0, 0.0, 0.0], "optB88-vdW": [0.0, 0.0, 0.0], "RPBE": [-3.2, -3.4, -3.4], "range": [3.2, 3.4, 3.4], "range_without_RPBE": [0.0, 0.0, 0.0]}}}, "in_rev-vdW-DF2": {"apart": {"NiCp(NO)*": "Ni to 6 Al; C to 1 Al; N to 3 Al; O to 1 Al", "H*": "H to 2 Al"}, "along_the_path": {"before": {"eV_against_the_top_on_the_structures_mesh": -1.59, "parting_C8–H9_Å": 1.09, "bonded": "Ni to 6 Al; C to 1 Al; N to 3 Al; O to 1 Al"}, "top": {"eV_against_the_top_on_the_structures_mesh": 0.0, "parting_C8–H9_Å": 1.65, "bonded": "Ni to 6 Al; C to 1 Al (×2); C to 2 Al; N to 3 Al; O to 1 Al"}, "after": {"eV_against_the_top_on_the_structures_mesh": -0.58, "parting_C8–H9_Å": 2.62, "bonded": "Ni to 6 Al; C to 1 Al (×2); C to 2 Al; H to 1 Al; N to 3 Al; O to 1 Al"}}, "at_the_top": {"bonds_to_the_slab_Å": {"Ni1–Al(l)": [2.4, 2.52, 2.53, 2.67, 2.74], "Ni1–Al(s)": [2.57], "C6–Al(l)": [2.17], "C8–Al(l)": [2.35, 2.44], "C10–Al(l)": [2.36], "N12–Al(l)": [1.91, 1.94, 2.0], "O13–Al(l)": [1.79]}, "own_bonds_Å": {"C2–C4": 1.39, "C4–C6": 1.43, "Ni1–C8": 1.97, "C6–C8": 1.46, "Ni1–H9": 1.49, "C2–C10": 1.43, "C8–C10": 1.44, "Ni1–N12": 2.18, "N12–O13": 1.52}, "bader_charge_e": "not given, as its basins were doubtful", "work_function_eV": {"the_layer_alone": 4.4, "with_it": 4.23}, "wavenumbers_cm-1": "947i 69 81 116 128 157 169 189 225 251 262 323 391 507 553 569 591 653 708 719 733 759 817 826 880 993 1020 1049 1098 1144 1270 1293 1378 1441 1850 3028 3044 3111 3134", "structure_Å": "Ni1 0.00 0.00 2.36; C2 -2.93 0.28 5.38; H3 -3.75 0.80 5.87; C4 -2.50 -1.01 5.65; H5 -2.91 -1.68 6.41; C6 -1.39 -1.31 4.80; H7 -0.64 -2.08 5.03; C8 -1.11 -0.14 3.98; H9 0.48 -0.48 3.69; C10 -2.11 0.83 4.35; H11 -2.09 1.89 4.07; N12 1.11 1.81 2.85; O13 1.39 2.18 4.30; Al(s) -0.65 -0.83 0.02; Al(l) 2.42 0.63 2.05; Al(l) -1.60 -2.10 2.79; Al(l) 1.16 -2.07 1.99; Al(l) -0.35 2.70 1.99; Al(l) -2.47 0.43 2.05; Al(l) 2.29 3.37 3.31"}}, "notes": ["NiCp(NO)* is bound differently on the clean face (Ni to 1 Al and 2 Ni; N to 2 Al and 1 Ni; O to 1 Al), so the two faces' values are of unlike states.", "The two faces' tops are bound in unlike ways, so their difference includes a change of path."], "doubts": ["Some of these results are doubtful; see the notes after them."], "notes_on_the_results": {"doubts": ["NiCp(NO)* moves an atom of the slab or the layer by 0.89 Å, so it doesn't simply lie on the face as that was cut.", "The top moves an atom of the slab or the layer by 1.06 Å, so it doesn't simply lie on the face as that was cut."]}, "run_times": ["a search for a fragment's layers with the learned potential PET-MAD (84 atoms): 852 s on 16 vCPUs (AMD EPYC).", "anneals by molecular dynamics, and relaxations with a learned potential, and not DFT (76 atoms): 113 s on one shared H100.", "relaxations with a learned potential, and not DFT (76 atoms): 1 s on one shared H100.", "rev-vdW-DF2 relaxation of a slab in our DFT code, 5 runs (76 atoms): 21 to 61 s each on 16 vCPUs (AMD EPYC).", "rev-vdW-DF2 single point on a slab in our DFT code, with a search for lower electronic states, 4 runs (76 to 89 atoms): 25 to 753 s each on 16 vCPUs (AMD EPYC, Intel Xeon).", "a search for a fragment's poses with the learned potential PET-MAD (89 atoms): 1,740 s on 16 vCPUs (AMD EPYC).", "a search for a step's saddles with the learned potential PET-MAD (89 atoms): 900 s on 16 vCPUs (AMD EPYC).", "rev-vdW-DF2 search for a saddle and its ends in our DFT code, with the learned potential PET-MAD choosing the steps (89 atoms): 1,163 s on 16 vCPUs (AMD EPYC).", "r²SCAN+rVV10 single point on a slab in our DFT code, with a search for lower electronic states, 2 runs (76 to 89 atoms): 110 to 127 s each on 16 vCPUs (AMD EPYC, Intel Xeon).", "optB88-vdW single point on a slab in our DFT code, with a search for lower electronic states, 2 runs (76 to 89 atoms): 31 to 58 s each on 16 vCPUs (AMD EPYC).", "RPBE single point on a slab in our DFT code, with a search for lower electronic states, 2 runs (76 to 89 atoms): 27 to 65 s each on 16 vCPUs (AMD EPYC, Intel Xeon).", "rev-vdW-DF2 force constants of an adsorbate by finite differences in our DFT code, 3 runs (89 atoms): 353 to 1,064 s each on 16 vCPUs (AMD EPYC, Intel Xeon)."]}